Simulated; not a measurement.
{"formula": "BaEuZnS3", "space_group": "Cmcm", "property": "Mössbauer parameters", "of": {"nucleus": "151Eu"}, "method": {"name": "r²SCAN+rVV10", "program": "dft", "known_error": "In our tests its isomer shifts missed 26 measured ones by 1.3 mm/s on average, of a range of 14."}, "notes": ["The parameters are for atoms at rest. Velocities are for the γ ray of 21.54 keV. The coupling is eQVzz, for the ground level's tabulated quadrupole moment Q of +903 mb (Stone, IAEA, INDC(NDS)-0833, 2021).", "The isomer shift is against EuF₃, from the density at the nucleus by a straight line that is fitted to the measured shifts of 26 sites. It spreads the shifts of Eu(II) about half as widely again as they are measured. For Eu(III) it has held only in oxides and a fluoride. Beside Cl and Br, r²SCAN left that ion partly divalent, and its shift 4 mm/s too low. We haven't compared this nucleus's calculated couplings with measured ones.", "Spin–orbit coupling is left out, which can move the gradients at and beside Eu. In our tests it moved some heavy elements' by next to nothing, and Bi's in Bi₂Se₃ by over half.", "The gradients are those of the magnetic state, whose order, uneven filling of the orbitals or slight distortion can give a site a gradient or an asymmetry that the structure's symmetry forbids.", "In a metal, Eu that is really trivalent or of intermediate valence can come out too nearly divalent, with a shift that is several mm/s too low.", "The remaining notes are on the crystal's structure and ground state.", "r²SCAN can make the volume of a compound of divalent Eu 5% too small."], "caution": "The crystal's structure or ground state is in some doubt; see the notes after the results.", "structure": {"cell": {"a": 4.116, "b": 13.557, "c": 10.85}, "sites": [["Ba", "4c", 0, 0.2558, 0.25], ["Eu", "4a", 0, 0, 0], ["Zn", "4c", 0, 0.5361, 0.25], ["S", "4c", 0, 0.9351, 0.25], ["S", "8f", 0, 0.3627, 0.5783]], "relaxed_in": "r²SCAN+rVV10", "starting_structure": "a calculated one from the Open Quantum Materials Database"}, "values": {"sites": {"Eu": {"isomer_shift_mm_per_s": -10.4, "quadrupole_coupling_mm_per_s": -3.42, "Vzz_1e21_V_per_m2": -2.72, "asymmetry": 0.45, "Vzz_axis": "at 43° to its shortest bond (to S)"}}}, "ground_state": {"method": "r²SCAN+rVV10", "program": "dft", "energy_above_hull_meV_per_atom": 46, "magnetic_order": "antiferromagnetic", "kind_of_order_is_decided_in_this_method": false}, "notes_on_the_results": {"notes": ["No hyperfine field is given, since in our tests at Eu and Gd its contact part was 3 to 8 times the whole measured field.", "The remaining notes are on the crystal's structure and ground state.", "The magnetic order is undecided, since the lowest states are too close to rank with confidence.", "r²SCAN puts europium's filled 4f states too high, which often closes a gap. In that functional the crystal's electrons nearly fill whole bands, so the real one may well be a semiconductor.", "r²SCAN+rVV10 can choose the wrong magnetic order in a metal."]}, "run_times": {"this_property": ["r²SCAN+rVV10 single point with electric field gradients, 2 runs (12 atoms, spin-polarised): 69 s (288 k-points) and 2.3 min (648 k-points) on 16 vCPUs (Intel Xeon)."]}}